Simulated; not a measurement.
{"formula": "HgCd2Te2Se", "space_group": "Cmc2_1", "property": "point defect", "of": {"defect": "N on Se's site"}, "method": {"name": "r²SCAN+rVV10 supercell at one k-point, searched from several starting structures in PBEsol, corrected for its size, and set against HSE06's band edges", "program": "VASP 6.6.1, with our DFT code for the band edges and the permittivity, and pydefect 0.10.1 for the correction", "known_error": "Twenty-four acceptors' levels were 0.26 eV from measured ones on average, and mostly too deep; formation energies were 0.5 eV off for Schottky and Frenkel pairs, nearly all in halides, and a like calculation of neutral oxygen vacancies was 0.8 eV off."}, "notes": ["Charges from +1 to −1 were calculated, in a supercell of 48 atoms whose images lie 10.8 Å apart. There, at one mean-value k-point, away from Γ, VASP relaxed ten defect structures with PBEsol, and then, with r²SCAN+rVV10, the best at each charge that the defect held. A relaxation stops, often at its first step in the second functional, once it is predicted to gain under 4 meV more in the first or 8 meV in the second, and that gain is counted. One that runs out of steps may have up to 50 meV left. The size correction (after Kumagai and Oba) uses a static permittivity of 12.6 to 13.7 by axis.", "N₂ is taken as no richer than at 1000 K and 1 bar, and all else is at 0 K.", "Only the nearest neighbours are listed, so longer bonds may be left out.", "The remaining notes are on the crystal's structure and ground state.", "Without spin–orbit coupling, a narrow gap in r²SCAN+rVV10 of a compound of Sb, Te, Hg or Tl can be too wide as well as too narrow.", "With spin–orbit coupling a gap in r²SCAN+rVV10 is usually too narrow, so it needn't be nearer the real one than the gap without."], "caution": "Some of these results are doubtful; see the notes after them.", "values": {"host_band_gap_eV": 1.01, "stable_charges": [0, -1], "transition_levels": [{"charges": "0/-1", "above_valence_band_eV": 0.03, "below_conduction_band_eV": 0.98, "kind": "shallow acceptor"}], "formation_energy_with_fermi_level_at_valence_band_top_eV": {"0": 4.0, "-1": 4.02}, "formation_energy_with_fermi_level_in_mid_gap_eV": 3.52, "growth_for_these_energies": {"favours_the_defect": "most", "chemical_potentials_from_elements_at_0_K_eV": {"N": -1.03, "Se": -0.74}, "in_equilibrium_with": ["the phases into which the crystal would decompose, in its place", "elemental Hg", "N₂ gas at 1000 K and 1 bar", "solid CdSe from the Materials Project", "solid CdTe from the Materials Project", "solid HgTe from the Materials Project"]}}, "structure": {"cell": {"a": 13.528, "b": 7.801, "c": 7.404}, "sites": [["Hg", "4a", 0, 0.1631, 0], ["Cd", "8b", 0.158, 0.3232, 0.4751], ["Te", "8b", 0.1656, 0.3336, 0.8561], ["Se", "4a", 0, 0.1575, 0.361]], "relaxed_in": "r²SCAN+rVV10", "starting_structure": "a calculated one from the Alexandria database"}, "ground_state": {"method": "r²SCAN+rVV10", "program": "our DFT code", "energy_above_hull_meV_per_atom": 35, "magnetic_order": "none"}, "notes_on_the_results": {"notes": ["Aligned by the mean electrostatic potential, HSE06's valence-band top lies 0.22 eV below r²SCAN+rVV10's, and its conduction-band bottom 0.21 eV above r²SCAN+rVV10's, whose gap is 0.57 eV with the supercell's settings. These values leave out spin–orbit coupling, which narrows the ground state's gap by 0.19 eV. Unless it is said below, a deep level stays put while those edges move, so its depth changes by that edge's shift.", "The level (0/−1) is shallow: no deeper state of its hole was found by a search that began in PBEsol, and a hydrogen-like model with a calculated band mass of 0.36 free-electron masses binds it by roughly 0.028 eV.", "At a charge of −1, it has 2 Hg at 2.19 Å and 2 Cd at 2.19 Å, where Se had 2 Cd at 2.64 Å and 2 Hg at 2.67 to 2.70 Å.", "These energies put the crystal 35 meV per atom above its competing phases of other formulas, so it is taken as level with them, which narrows the chemical potentials' range or fixes them.", "With the Fermi level at the valence-band top, the formation energy is 5.35 eV at a charge of +1. By these runs that charge is never stable, and in a larger cell the defect may not keep it."]}, "run_times": {"this_property": ["Our DFT code, r²SCAN single point, 2 runs (12 atoms): 14 s (3×3×3 k-mesh) and 35 s (5×5×5 k-mesh) on 4 vCPUs (AMD EPYC).", "Our DFT code, r²SCAN single point with band energies (12 atoms, 72 k-points, bands at 76 k-points): 23 s on 16 vCPUs (AMD EPYC).", "Our DFT code, r²SCAN single point with band energies (12 atoms, 72 k-points, bands at 4 k-points): 23 s on 4 vCPUs (AMD EPYC).", "Our DFT code, HSE06 single point (12 atoms, 36 k-points): 2.3 min on 16 vCPUs (AMD EPYC).", "Our DFT code, r²SCAN single point with band energies (12 atoms, 60 k-points, bands at 4 k-points): 24 s on 4 vCPUs (AMD EPYC).", "Our DFT code, r²SCAN DFPT Γ-point phonons, permittivity and Born charges with their ground state (12 atoms, 5×5×5 k-mesh, further k-points of its own for the field's response): 3.7 min on 16 vCPUs (AMD EPYC).", "pydefect, finite-size charge corrections, 9 runs: 1 to 2 s each on 4 vCPUs (AMD EPYC), summing to 17 s.", "Its runs, timed or not, include those on the perfect crystal, and any on an element, but not those behind its hull of competing phases."]}}